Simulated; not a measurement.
{"material": "amorphous SiO₂/largely crystalline HfO₂ with an oxide layer of 50% La and 50% Y", "family": "dipole layers between amorphous silica and largely crystalline hafnia", "design": {"dopant": "Y", "codopant": "La", "share": 50}, "added_cations_1e14_per_cm2": {"La": 3.63, "Y": 3.63}, "method": "Learned potentials made this structure. NEP89 quenched the two films, and PET-MAD relaxed them, and then, with every mass set to 25 u, melted the middle of the stack at 5000 K, held it at 3200 K for 4.5 ps, cooled it to 1400 K in 9 ps and then to 100 K, and relaxed it. r²SCAN at 500 eV (PAW, Γ point, dipole correction) then relaxed it for up to 12 steps, towards 0.12 eV/Å. Atoms tagged 0 stayed where the potentials put them, and those tagged 2 moved as one body. The undoped stacks' and crystalline oxides' values were calculated beforehand in the DFT code, with the same PAW files. A threshold shift is the vacuum step of a blank, which is the same stack with a layer of HfO₂, less this stack's.", "check_against_measurements": "This method missed its check: for six elements, differences between mean shifts were 0.32 V off, where 0.25 was allowed and predicting no change gives 0.44. That supports a large change's direction, and not its size. The other quantities are unchecked. Measured with Y alone, in other stacks: −0.14 V for 0.1 nm of its oxide, and −0.22 V for 0.7 nm (Zheng et al., IEEE Transactions on Electron Devices, 2022).", "limits": "There is no silicon channel, gate metal or fixed charge, and the layer was put at the interface by hand. The potentials have no explicit long-range electrostatics. PET-MAD's energies favour large dipoles more than r²SCAN's do, so it probably exaggerates differences between layers. The slab's free faces can set its gap. The melt's height is fixed by an assumed volume for each oxide, which the added thickness mostly repeats.", "note": "This is one small glass. Its step scatters from glass to glass by 0.6 to 1.2 V, depending on the layer, so only the mean of many is a prediction. A state's shares are as the DFT code divides it among the atoms, and another division would give other shares.", "zero_of_the_shifts": "The blank only adds HfO₂ to HfO₂, which should shift nothing, yet its vacuum step lies 0.26 ± 0.05 V from that of the stack with no layer, for an unknown cause. So the zero of these shifts is unsure by about that much, and those from the blank were mostly more negative than the measured ones.", "threshold_shift_of_all_cells_V": {"mean": -0.47, "standard_error": 0.073, "cells": 127, "mean_from_the_stack_with_no_layer": -0.209}, "r2SCAN": {"vacuum_step_hafnia_less_silica_eV": -1.223, "slab_gap_eV": 3.57, "highest_filled_state_shares": {"Si": 0.0, "O": 0.93, "Hf": 0.04, "Y": 0.01, "La": 0.02}, "lowest_empty_state_shares": {"Si": 0.0, "O": 0.39, "Hf": 0.61, "Y": 0.0, "La": 0.0}, "threshold_shift_V": -0.859, "largest_force_left_eV_per_angstrom": 0.113, "dopants": {"La": {"effective_coordination_number": 5.61, "oxygen_bond_angstrom": 2.448, "share_of_its_oxygens_on_Si": 0.5, "share_of_its_oxygens_on_Hf": 0.58}, "Y": {"effective_coordination_number": 5.48, "oxygen_bond_angstrom": 2.264, "share_of_its_oxygens_on_Si": 0.35, "share_of_its_oxygens_on_Hf": 0.74}}, "Si_O_Si_bridges": 40, "oxygens_on_one_Si": 15, "O_O_bonds": 0}, "structure_from_the_learned_potentials": {"cell_angstrom": [10.5, 10.5, 29.0], "elements": "Si Si Si O O Si O Si O O O O O Si O Si O Si O O O Si O O Si O O O O O Si Si Si O Si Si O Si O O O O Si O Si O O O O O Si Si O O O Si Si O O O Si O O Si O O O O O O O O Hf O O O Hf O O O O O O O O O O O Hf Hf O O O O Hf O Hf Hf Hf Hf Hf O O O O Hf O Hf O Hf Hf O O O O Hf O O Hf O Hf Hf Hf O O Hf Hf O Hf Hf O O O O Hf O O O O O O O O O O O Y O O O O O La O Y La Y O Y La La O O O", "tags": "10000010011110101010001000001111110011000001101000111111111011110110100012221221221222211111122111212121121212221121112221122111221221211122122111111111111111111111", "positions_angstrom": [[2.391, 5.722, 13.434], [4.351, 6.326, 8.611], [2.448, 8.462, 7.762], [2.838, 4.144, 5.922], [7.627, 9.33, 5.064], [5.653, 1.527, 7.512], [5.003, 0.946, 8.871], [7.677, 0.293, 5.759], [6.146, 0.677, 6.192], [1.038, 6.013, 14.28], [9.916, 5.482, 9.71], [4.117, 5.98, 10.218], [2.399, 8.849, 11.741], [7.079, 5.138, 5.864], [7.971, 9.478, 11.501], [1.261, 4.443, 6.172], [8.563, 3.76, 10.84], [0.442, 7.311, 6.113], [4.795, 9.266, 10.395], [1.574, 8.473, 6.379], [0.241, 3.421, 5.371], [9.214, 2.897, 5.687], [8.696, 6.195, 12.115], [8.537, 1.519, 5.028], [8.112, 7.9, 5.694], [5.745, 7.101, 8.453], [7.882, 7.853, 7.315], [10.353, 6.924, 7.564], [8.345, 7.012, 16.675], [0.828, 2.939, 15.221], [1.55, 9.553, 10.574], [9.242, 10.3, 12.033], [8.702, 5.396, 10.744], [1.503, 8.676, 9.185], [7.291, 6.694, 8.304], [4.309, 4.074, 6.601], [4.768, 9.194, 13.242], [8.787, 9.171, 14.854], [3.362, 9.729, 8.11], [4.557, 2.524, 6.913], [8.149, 4.062, 5.303], [8.451, 0.153, 7.176], [8.473, 1.536, 8.045], [0.107, 9.97, 11.131], [4.079, 10.288, 9.454], [7.405, 5.312, 7.456], [8.824, 2.2, 15.899], [3.285, 7.091, 7.676], [7.002, 2.208, 8.115], [9.685, 7.836, 5.26], [3.21, 8.706, 13.17], [9.411, 2.365, 10.783], [7.62, 6.362, 9.87], [7.727, 8.068, 14.224], [9.059, 1.419, 12.034], [9.742, 3.334, 15.254], [2.084, 2.178, 10.966], [9.026, 1.402, 9.526], [0.533, 2.522, 10.654], [4.376, 4.826, 8.035], [2.734, 5.096, 10.475], [9.464, 9.992, 13.607], [2.879, 3.458, 10.281], [0.481, 5.746, 8.592], [0.984, 4.418, 7.792], [2.522, 0.524, 10.185], [2.436, 1.855, 12.458], [9.368, 2.627, 7.285], [7.955, 10.066, 15.922], [7.318, 6.586, 5.13], [1.026, 5.926, 5.534], [5.529, 4.662, 5.675], [1.077, 9.842, 19.811], [3.885, 6.381, 22.15], [6.372, 1.134, 23.909], [3.885, 9.88, 22.151], [6.554, 2.652, 19.817], [6.414, 6.381, 21.952], [1.167, 6.377, 21.973], [3.071, 3.349, 19.155], [6.371, 4.632, 23.906], [3.572, 1.127, 23.969], [2.593, 0.571, 16.486], [8.812, 8.129, 23.972], [1.126, 4.627, 23.929], [6.372, 8.137, 23.902], [9.141, 2.874, 22.157], [3.29, 7.088, 13.435], [6.104, 9.948, 19.753], [3.994, 7.966, 17.954], [5.213, 8.109, 20.297], [6.223, 4.442, 16.648], [3.189, 6.028, 18.539], [6.414, 9.888, 21.948], [2.424, 6.378, 23.552], [9.763, 4.677, 16.299], [1.303, 2.731, 19.847], [9.561, 4.612, 18.372], [10.259, 1.126, 22.452], [1.45, 9.383, 16.062], [7.665, 9.879, 23.537], [2.548, 8.551, 19.377], [1.168, 9.879, 21.971], [10.465, 1.107, 20.309], [4.152, 5.658, 16.179], [2.423, 2.876, 23.552], [8.469, 6.118, 19.287], [10.256, 4.625, 22.455], [5.632, 6.611, 18.137], [7.664, 6.378, 23.539], [2.423, 9.878, 23.553], [9.141, 9.876, 22.155], [10.438, 8.16, 20.276], [2.392, 7.884, 16.703], [6.416, 2.877, 21.949], [3.658, 1.558, 18.024], [4.765, 10.13, 18.234], [10.157, 8.55, 15.518], [7.664, 2.875, 23.538], [3.572, 8.128, 23.968], [5.003, 4.63, 22.433], [4.648, 4.593, 17.994], [6.637, 6.626, 19.84], [1.169, 2.872, 21.97], [3.887, 2.879, 22.153], [9.252, 7.797, 18.184], [5.113, 4.126, 15.019], [9.207, 4.004, 13.907], [5.002, 8.132, 22.431], [5.004, 1.13, 22.432], [8.189, 3.306, 18.897], [1.128, 8.129, 23.929], [8.81, 4.625, 23.97], [0.272, 6.371, 18.072], [10.257, 8.128, 22.454], [0.322, 2.984, 18.139], [3.475, 3.223, 16.652], [5.035, 8.487, 16.241], [1.128, 1.13, 23.929], [8.814, 1.124, 23.971], [0.238, 4.567, 20.218], [9.142, 6.378, 22.16], [3.571, 4.63, 23.967], [5.688, 4.679, 20.012], [2.297, 0.92, 19.34], [5.137, 1.165, 20.403], [9.239, 6.06, 14.263], [4.947, 2.058, 14.684], [5.429, 2.557, 18.21], [7.486, 0.844, 19.398], [3.157, 4.434, 14.108], [6.189, 5.485, 14.1], [1.839, 5.136, 16.392], [0.109, 9.598, 17.957], [1.554, 6.55, 19.832], [5.682, 10.362, 15.196], [2.663, 2.048, 14.595], [2.348, 9.556, 14.265], [6.314, 6.745, 15.909], [9.109, 1.162, 17.786], [6.412, 7.999, 11.842], [2.076, 5.322, 11.91], [1.816, 5.963, 9.462], [7.564, 8.528, 19.166]]}, "structure_after_r2SCAN": {"cell_angstrom": [10.5, 10.5, 29.0], "elements": "Si Si Si O O Si O Si O O O O O Si O Si O Si O O O Si O O Si O O O O O Si Si Si O Si Si O Si O O O O Si O Si O O O O O Si Si O O O Si Si O O O Si O O Si O O O O O O O O Hf O O O Hf O O O O O O O O O O O Hf Hf O O O O Hf O Hf Hf Hf Hf Hf O O O O Hf O Hf O Hf Hf O O O O Hf O O Hf O Hf Hf Hf O O Hf Hf O Hf Hf O O O O Hf O O O O O O O O O O O Y O O O O O La O Y La Y O Y La La O O O", "tags": "10000010011110101010001000001111110011000001101000111111111011110110100012221221221222211111122111212121121212221121112221122111221221211122122111111111111111111111", "positions_angstrom": [[2.384, 5.639, 13.376], [4.351, 6.326, 8.611], [2.448, 8.462, 7.762], [2.838, 4.144, 5.922], [7.627, 9.33, 5.064], [5.653, 1.527, 7.512], [5.004, 0.944, 8.866], [7.677, 0.293, 5.759], [6.146, 0.677, 6.192], [1.041, 5.943, 14.23], [9.966, 5.545, 9.756], [4.135, 5.96, 10.217], [2.43, 8.78, 11.667], [7.079, 5.138, 5.864], [8.018, 9.459, 11.427], [1.261, 4.443, 6.172], [8.593, 3.761, 10.788], [0.442, 7.311, 6.113], [4.829, 9.242, 10.358], [1.574, 8.473, 6.379], [0.241, 3.421, 5.371], [9.214, 2.897, 5.687], [8.661, 6.197, 12.111], [8.537, 1.519, 5.028], [8.112, 7.9, 5.694], [5.745, 7.101, 8.453], [7.882, 7.853, 7.315], [10.353, 6.924, 7.564], [8.326, 6.885, 16.546], [0.873, 2.947, 15.112], [1.563, 9.535, 10.552], [9.253, 10.297, 12.006], [8.72, 5.397, 10.743], [1.482, 8.67, 9.157], [7.291, 6.694, 8.304], [4.309, 4.074, 6.601], [4.763, 9.111, 13.192], [8.756, 9.101, 14.796], [3.362, 9.729, 8.11], [4.557, 2.524, 6.913], [8.149, 4.062, 5.303], [8.451, 0.153, 7.176], [8.473, 1.536, 8.045], [0.146, 9.976, 11.15], [4.093, 10.274, 9.449], [7.405, 5.312, 7.456], [8.928, 2.028, 15.706], [3.285, 7.091, 7.676], [7.002, 2.208, 8.115], [9.685, 7.836, 5.26], [3.212, 8.611, 13.103], [9.433, 2.362, 10.766], [7.633, 6.341, 9.853], [7.641, 8.069, 14.151], [9.07, 1.416, 12.012], [9.77, 3.247, 15.119], [2.1, 2.156, 10.931], [9.039, 1.392, 9.516], [0.553, 2.512, 10.618], [4.376, 4.826, 8.035], [2.754, 5.063, 10.446], [9.406, 9.994, 13.592], [2.911, 3.426, 10.249], [0.498, 5.755, 8.596], [0.984, 4.418, 7.792], [2.54, 0.494, 10.166], [2.432, 1.8, 12.414], [9.368, 2.627, 7.285], [7.982, 9.939, 15.954], [7.318, 6.586, 5.13], [1.026, 5.926, 5.534], [5.529, 4.662, 5.675], [1.024, 9.711, 19.7], [3.842, 6.254, 22.037], [6.329, 1.008, 23.796], [3.842, 9.754, 22.039], [6.515, 2.522, 19.702], [6.372, 6.255, 21.839], [1.124, 6.25, 21.86], [3.028, 3.202, 19.064], [6.328, 4.506, 23.794], [3.53, 1.001, 23.857], [2.505, 0.453, 16.416], [8.769, 8.002, 23.86], [1.084, 4.501, 23.816], [6.329, 8.011, 23.789], [9.099, 2.748, 22.045], [3.293, 6.996, 13.35], [6.063, 9.824, 19.642], [3.952, 7.831, 17.86], [5.16, 7.986, 20.183], [6.183, 4.312, 16.549], [3.147, 5.891, 18.448], [6.371, 9.761, 21.835], [2.381, 6.252, 23.44], [9.703, 4.551, 16.205], [1.256, 2.602, 19.742], [9.512, 4.495, 18.277], [10.216, 0.999, 22.34], [1.396, 9.252, 15.967], [7.622, 9.753, 23.424], [2.496, 8.427, 19.286], [1.126, 9.753, 21.859], [10.414, 0.984, 20.192], [4.128, 5.539, 16.089], [2.381, 2.75, 23.439], [8.413, 5.998, 19.17], [10.214, 4.499, 22.342], [5.586, 6.481, 18.035], [7.622, 6.252, 23.426], [2.381, 9.752, 23.44], [9.098, 9.75, 22.043], [10.381, 8.035, 20.168], [2.343, 7.775, 16.628], [6.374, 2.751, 21.837], [3.612, 1.419, 17.945], [4.72, 10.017, 18.125], [10.13, 8.393, 15.356], [7.622, 2.749, 23.426], [3.529, 8.002, 23.856], [4.96, 4.504, 22.32], [4.608, 4.453, 17.893], [6.581, 6.497, 19.728], [1.126, 2.746, 21.858], [3.844, 2.753, 22.041], [9.194, 7.678, 18.078], [5.092, 4.011, 14.91], [9.254, 3.958, 13.785], [4.959, 8.006, 22.318], [4.961, 1.004, 22.32], [8.14, 3.178, 18.762], [1.085, 8.003, 23.817], [8.768, 4.499, 23.858], [0.221, 6.252, 17.967], [10.215, 8.002, 22.342], [0.301, 2.887, 18.026], [3.45, 3.1, 16.56], [4.995, 8.359, 16.163], [1.085, 1.003, 23.817], [8.771, 0.998, 23.858], [0.177, 4.442, 20.12], [9.099, 6.251, 22.048], [3.528, 4.503, 23.855], [5.645, 4.546, 19.908], [2.242, 0.788, 19.25], [5.09, 1.036, 20.292], [9.243, 6.005, 14.258], [4.919, 1.922, 14.619], [5.389, 2.42, 18.109], [7.434, 0.718, 19.275], [3.161, 4.344, 14.014], [6.174, 5.384, 14.013], [1.795, 5.004, 16.32], [0.059, 9.468, 17.842], [1.5, 6.426, 19.72], [5.686, 10.244, 15.146], [2.654, 1.927, 14.549], [2.327, 9.438, 14.187], [6.27, 6.618, 15.818], [9.092, 1.066, 17.676], [6.456, 7.964, 11.809], [2.034, 5.256, 11.854], [1.86, 5.949, 9.427], [7.502, 8.39, 19.051]]}, "run_times": ["melt and quench of 2 cells with the learned potential PET-MAD, 64 runs (164 atoms): 2,555 to 6,030 s each on 4 vCPUs (AMD EPYC, Intel Xeon).", "r²SCAN relaxation, 128 runs (164 atoms): 91 to 1,056 s each on 16 vCPUs (AMD EPYC, Intel Xeon).", "HSE06 single point, 4 runs (164 atoms): 394 to 1,043 s each on 16 vCPUs (AMD EPYC, Intel Xeon)."]}